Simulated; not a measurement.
{"material": "amorphous Si₀.₆Al₀.₄O₁.₅₄N₀.₁₇ on 4H-SiC", "family": "amorphous insulators on GaN and silicon carbide", "design": {"channel": "4H-SiC", "host": "Si", "guest": "Al", "share": 0.4, "nitrogen": 0.1}, "what": "one periodic stack of amorphous Si₀.₆Al₀.₄O₁.₅₄N₀.₁₇ and 4H-SiC(0001), with two interfaces", "formula": "Al16C120H24N8O72Si144", "method": "Quenched from the melt with the learned potential PET-MAD, and partly relaxed in r²SCAN with the channel's inner planes held. The barriers use this stack's line-up, HSE06 edges for the channel, and dielectric-dependent PBE0 edges for the vibrating glass. The channel is two mirrored halves, whose backs are capped with hydrogen and face each other across a gap.", "check_against_measurements": {"summary": "Barriers for holes were compared with 18 photoemission values from three groups, mostly of simple oxides on GaN. A change of insulator within one group's values was 0.63 eV off, against 1.03 eV for predicting no change, but among the metal oxides alone it was hardly better than predicting no change. Barriers for electrons failed the same check (1.6 eV off, no better than no change), and oxynitrides, the interface's own dipole and the other properties are unchecked.", "properties": {"barrier for holes": {"bar": "missed, with an error in a change of 0.63 eV, where 0.5 was allowed and predicting no change gives 1.03", "least_change_taken_as_resolved": "0.65 eV"}}, "failed": {"barrier for electrons": "an error in a change of 1.63 eV, against a bar of 0.50 and 1.60 for predicting no change"}}, "known_limit": "Against 12 measured cases on GaN and SiC, ten of this method's conduction edges were within about 0.8 eV, as often high as low. MgO's was about 3 eV too low, and that of an oxide of Al and Ti 1.5 eV too high. So a change in the barrier for electrons between insulators was no better than predicting none.", "caveats": ["By our own rule, a cell is partly crystallised if its cations' strongest Bragg peak is over half a perfect crystal's. Glassy ones have 0.15 to 0.4 of it, and some lie between.", "The hybrid's gaps of these glasses can miss those of real films by about 2 eV either way. Silica's is 9.9 eV against a measured 8.9 (Afanas'ev and Stesmans, 2000), and MgO's barriers on GaN are 2.3 eV for holes and 0.1 for electrons, against a measured 1.2 and 2.8 (Supardan and colleagues, 2019)."], "against_photoemission": "This very pair wasn't compared. In the check's SiO₂ on 4H-SiC, the insulator's conduction edge over the channel's valence edge is 0.13 eV above one group's measured value, and the barrier for holes is 0.88 eV above one group's measured value. Nitrogen moves the valence edge, and this design may miss by another amount.", "quench_ps": 13.8, "partly_crystallised": false, "strongest_bragg_peak_of_the_cations": 0.254, "barriers_ev": {"electrons": 1.518, "holes": 3.203}, "r2scan_gap_at_one_k_point_ev": 0.966, "largest_force_left_ev_angstrom": 0.061, "structure_from_learned_potential": {"lattice_angstrom": [[9.228, 5.328, 0.0], [-9.228, 5.328, 0.0], [0.0, 0.0, 47.108]], "sites_fractional": [["Si", 0.9888, 0.492, 0.5849], ["Si", 0.1659, 0.8365, 0.5825], ["Si", 0.0006, 0.0102, 0.5832], ["Si", 0.1681, 0.3353, 0.5809], ["Si", 0.3292, 0.6639, 0.5831], ["Si", 0.3347, 0.1673, 0.5816], ["Si", 0.5007, 0.5131, 0.584], ["Si", 0.6688, 0.8404, 0.581], ["Si", 0.4959, 0.9988, 0.5803], ["Si", 0.6637, 0.3362, 0.5832], ["Si", 0.8338, 0.6724, 0.5808], ["Si", 0.8258, 0.1644, 0.5802], ["C", 0.1597, 0.6634, 0.5713], ["C", 0.3317, 0.9999, 0.5674], ["C", 0.1688, 0.1688, 0.5683], ["C", 0.3325, 0.5024, 0.5683], ["C", 0.4959, 0.8322, 0.5684], ["C", 0.4989, 0.3403, 0.5705], ["C", 0.6666, 0.6717, 0.5682], ["C", 0.8349, 0.0039, 0.5674], ["C", 0.6603, 0.1681, 0.5681], ["C", 0.8312, 0.5004, 0.5686], ["C", 0.0019, 0.8414, 0.5695], ["C", 0.9973, 0.3333, 0.5692], ["Si", 0.1647, 0.6654, 0.5295], ["Si", 0.333, 0.9998, 0.5279], ["Si", 0.1669, 0.1666, 0.5283], ["Si", 0.3337, 0.5006, 0.5284], ["Si", 0.4989, 0.8328, 0.5283], ["Si", 0.5, 0.3353, 0.5292], ["Si", 0.6662, 0.6671, 0.5284], ["Si", 0.8341, 0.0004, 0.528], ["Si", 0.6652, 0.1671, 0.5281], ["Si", 0.8332, 0.4996, 0.5287], ["Si", 0.0006, 0.8355, 0.5288], ["Si", 0.9996, 0.334, 0.5287], ["C", 0.1667, 0.5, 0.515], ["C", 0.3333, 0.8333, 0.515], ["C", 0.1667, 1.0, 0.515], ["C", 0.3333, 0.3333, 0.515], ["C", 0.5, 0.6667, 0.515], ["C", 0.5, 0.1667, 0.515], ["C", 0.6667, 0.5, 0.515], ["C", 0.8333, 0.8333, 0.515], ["C", 0.6667, 1.0, 0.515], ["C", 0.8333, 0.3333, 0.515], ["C", 0.0, 0.6667, 0.515], ["C", 0.0, 0.1667, 0.515], ["Si", 0.1667, 0.5, 0.4748], ["Si", 0.3333, 0.8333, 0.4748], ["Si", 0.1667, 1.0, 0.4748], ["Si", 0.3333, 0.3333, 0.4748], ["Si", 0.5, 0.6667, 0.4748], ["Si", 0.5, 0.1667, 0.4748], ["Si", 0.6667, 0.5, 0.4748], ["Si", 0.8333, 0.8333, 0.4748], ["Si", 0.6667, 1.0, 0.4748], ["Si", 0.8333, 0.3333, 0.4748], ["Si", 0.0, 0.6667, 0.4748], ["Si", 0.0, 0.1667, 0.4748], ["C", 0.1667, 0.6667, 0.4614], ["C", 0.3333, 0.0, 0.4614], ["C", 0.1667, 0.1667, 0.4614], ["C", 0.3333, 0.5, 0.4614], ["C", 0.5, 0.8333, 0.4614], ["C", 0.5, 0.3333, 0.4614], ["C", 0.6667, 0.6667, 0.4614], ["C", 0.8333, 0.0, 0.4614], ["C", 0.6667, 0.1667, 0.4614], ["C", 0.8333, 0.5, 0.4614], ["C", 0.0, 0.8333, 0.4614], ["C", 0.0, 0.3333, 0.4614], ["Si", 0.1667, 0.6667, 0.4214], ["Si", 0.3333, 0.0, 0.4214], ["Si", 0.1667, 0.1667, 0.4214], ["Si", 0.3333, 0.5, 0.4214], ["Si", 0.5, 0.8333, 0.4214], ["Si", 0.5, 0.3333, 0.4214], ["Si", 0.6667, 0.6667, 0.4214], ["Si", 0.8333, 0.0, 0.4214], ["Si", 0.6667, 0.1667, 0.4214], ["Si", 0.8333, 0.5, 0.4214], ["Si", 0.0, 0.8333, 0.4214], ["Si", 0.0, 0.3333, 0.4214], ["C", 1.0, 0.5, 0.4081], ["C", 0.1667, 0.8333, 0.4081], ["C", 0.0, 0.0, 0.4081], ["C", 0.1667, 0.3333, 0.4081], ["C", 0.3333, 0.6667, 0.4081], ["C", 0.3333, 0.1667, 0.4081], ["C", 0.5, 0.5, 0.4081], ["C", 0.6667, 0.8333, 0.4081], ["C", 0.5, 1.0, 0.4081], ["C", 0.6667, 0.3333, 0.4081], ["C", 0.8333, 0.6667, 0.4081], ["C", 0.8333, 0.1667, 0.4081], ["Si", 1.0, 0.5, 0.3679], ["Si", 0.1667, 0.8333, 0.3679], ["Si", 0.0, 0.0, 0.3679], ["Si", 0.1667, 0.3333, 0.3679], ["Si", 0.3333, 0.6667, 0.3679], ["Si", 0.3333, 0.1667, 0.3679], ["Si", 0.5, 0.5, 0.3679], ["Si", 0.6667, 0.8333, 0.3679], ["Si", 0.5, 1.0, 0.3679], ["Si", 0.6667, 0.3333, 0.3679], ["Si", 0.8333, 0.6667, 0.3679], ["Si", 0.8333, 0.1667, 0.3679], ["C", 0.1667, 0.6667, 0.3546], ["C", 0.3333, 0.0, 0.3546], ["C", 0.1667, 0.1667, 0.3546], ["C", 0.3333, 0.5, 0.3546], ["C", 0.5, 0.8333, 0.3546], ["C", 0.5, 0.3333, 0.3546], ["C", 0.6667, 0.6667, 0.3546], ["C", 0.8333, 0.0, 0.3546], ["C", 0.6667, 0.1667, 0.3546], ["C", 0.8333, 0.5, 0.3546], ["C", 0.0, 0.8333, 0.3546], ["C", 0.0, 0.3333, 0.3546], ["H", 0.1667, 0.6667, 0.3318], ["H", 0.3333, 0.0, 0.3318], ["H", 0.1667, 0.1667, 0.3318], ["H", 0.3333, 0.5, 0.3318], ["H", 0.5, 0.8333, 0.3318], ["H", 0.5, 0.3333, 0.3318], ["H", 0.6667, 0.6667, 0.3318], ["H", 0.8333, 0.0, 0.3318], ["H", 0.6667, 0.1667, 0.3318], ["H", 0.8333, 0.5, 0.3318], ["H", 0.0, 0.8333, 0.3318], ["H", 0.0, 0.3333, 0.3318], ["Si", 0.9984, 0.4999, 0.0068], ["Si", 0.1678, 0.8364, 0.0014], ["Si", 0.998, 0.9998, 0.0024], ["Si", 0.1722, 0.336, 0.9993], ["Si", 0.3405, 0.6709, 0.9989], ["Si", 0.3242, 0.1622, 0.9997], ["Si", 0.4979, 0.5, 0.9987], ["Si", 0.667, 0.8355, 0.0004], ["Si", 0.4945, 0.0006, 0.999], ["Si", 0.6676, 0.3309, 0.9995], ["Si", 0.8317, 0.6682, 0.9982], ["Si", 0.8273, 0.1576, 0.9995], ["C", 0.1681, 0.6658, 0.0127], ["C", 0.3319, 0.0016, 0.0144], ["C", 0.1649, 0.1693, 0.0144], ["C", 0.3341, 0.5024, 0.0133], ["C", 0.4993, 0.8361, 0.0133], ["C", 0.4982, 0.3316, 0.0115], ["C", 0.6647, 0.6651, 0.0126], ["C", 0.8321, 0.0002, 0.0152], ["C", 0.6652, 0.1641, 0.0132], ["C", 0.832, 0.5011, 0.0133], ["C", 0.9985, 0.831, 0.0136], ["C", 0.9984, 0.3306, 0.011], ["Si", 0.1678, 0.6671, 0.054], ["Si", 0.3336, 0.0011, 0.0537], ["Si", 0.1671, 0.1676, 0.0538], ["Si", 0.3343, 0.5008, 0.0532], ["Si", 0.5001, 0.834, 0.0532], ["Si", 0.4993, 0.3327, 0.0526], ["Si", 0.6661, 0.6663, 0.0529], ["Si", 0.8324, 0.9999, 0.0541], ["Si", 0.6656, 0.165, 0.0532], ["Si", 0.8325, 0.5005, 0.054], ["Si", 0.9993, 0.8329, 0.0535], ["Si", 0.9996, 0.3318, 0.0536], ["C", 0.1667, 0.5, 0.0667], ["C", 0.3333, 0.8333, 0.0667], ["C", 0.1667, 1.0, 0.0667], ["C", 0.3333, 0.3333, 0.0667], ["C", 0.5, 0.6667, 0.0667], ["C", 0.5, 0.1667, 0.0667], ["C", 0.6667, 0.5, 0.0667], ["C", 0.8333, 0.8333, 0.0667], ["C", 0.6667, 1.0, 0.0667], ["C", 0.8333, 0.3333, 0.0667], ["C", 0.0, 0.6667, 0.0667], ["C", 0.0, 0.1667, 0.0667], ["Si", 0.1667, 0.5, 0.1069], ["Si", 0.3333, 0.8333, 0.1069], ["Si", 0.1667, 1.0, 0.1069], ["Si", 0.3333, 0.3333, 0.1069], ["Si", 0.5, 0.6667, 0.1069], ["Si", 0.5, 0.1667, 0.1069], ["Si", 0.6667, 0.5, 0.1069], ["Si", 0.8333, 0.8333, 0.1069], ["Si", 0.6667, 1.0, 0.1069], ["Si", 0.8333, 0.3333, 0.1069], ["Si", 0.0, 0.6667, 0.1069], ["Si", 0.0, 0.1667, 0.1069], ["C", 0.1667, 0.6667, 0.1203], ["C", 0.3333, 0.0, 0.1203], ["C", 0.1667, 0.1667, 0.1203], ["C", 0.3333, 0.5, 0.1203], ["C", 0.5, 0.8333, 0.1203], ["C", 0.5, 0.3333, 0.1203], ["C", 0.6667, 0.6667, 0.1203], ["C", 0.8333, 0.0, 0.1203], ["C", 0.6667, 0.1667, 0.1203], ["C", 0.8333, 0.5, 0.1203], ["C", 0.0, 0.8333, 0.1203], ["C", 0.0, 0.3333, 0.1203], ["Si", 0.1667, 0.6667, 0.1604], ["Si", 0.3333, 0.0, 0.1604], ["Si", 0.1667, 0.1667, 0.1604], ["Si", 0.3333, 0.5, 0.1604], ["Si", 0.5, 0.8333, 0.1604], ["Si", 0.5, 0.3333, 0.1604], ["Si", 0.6667, 0.6667, 0.1604], ["Si", 0.8333, 0.0, 0.1604], ["Si", 0.6667, 0.1667, 0.1604], ["Si", 0.8333, 0.5, 0.1604], ["Si", 0.0, 0.8333, 0.1604], ["Si", 0.0, 0.3333, 0.1604], ["C", 1.0, 0.5, 0.1736], ["C", 0.1667, 0.8333, 0.1736], ["C", 0.0, 0.0, 0.1736], ["C", 0.1667, 0.3333, 0.1736], ["C", 0.3333, 0.6667, 0.1736], ["C", 0.3333, 0.1667, 0.1736], ["C", 0.5, 0.5, 0.1736], ["C", 0.6667, 0.8333, 0.1736], ["C", 0.5, 1.0, 0.1736], ["C", 0.6667, 0.3333, 0.1736], ["C", 0.8333, 0.6667, 0.1736], ["C", 0.8333, 0.1667, 0.1736], ["Si", 1.0, 0.5, 0.2138], ["Si", 0.1667, 0.8333, 0.2138], ["Si", 0.0, 0.0, 0.2138], ["Si", 0.1667, 0.3333, 0.2138], ["Si", 0.3333, 0.6667, 0.2138], ["Si", 0.3333, 0.1667, 0.2138], ["Si", 0.5, 0.5, 0.2138], ["Si", 0.6667, 0.8333, 0.2138], ["Si", 0.5, 1.0, 0.2138], ["Si", 0.6667, 0.3333, 0.2138], ["Si", 0.8333, 0.6667, 0.2138], ["Si", 0.8333, 0.1667, 0.2138], ["C", 0.1667, 0.6667, 0.2272], ["C", 0.3333, 0.0, 0.2272], ["C", 0.1667, 0.1667, 0.2272], ["C", 0.3333, 0.5, 0.2272], ["C", 0.5, 0.8333, 0.2272], ["C", 0.5, 0.3333, 0.2272], ["C", 0.6667, 0.6667, 0.2272], ["C", 0.8333, 0.0, 0.2272], ["C", 0.6667, 0.1667, 0.2272], ["C", 0.8333, 0.5, 0.2272], ["C", 0.0, 0.8333, 0.2272], ["C", 0.0, 0.3333, 0.2272], ["H", 0.1667, 0.6667, 0.2499], ["H", 0.3333, 0.0, 0.2499], ["H", 0.1667, 0.1667, 0.2499], ["H", 0.3333, 0.5, 0.2499], ["H", 0.5, 0.8333, 0.2499], ["H", 0.5, 0.3333, 0.2499], ["H", 0.6667, 0.6667, 0.2499], ["H", 0.8333, 0.0, 0.2499], ["H", 0.6667, 0.1667, 0.2499], ["H", 0.8333, 0.5, 0.2499], ["H", 0.0, 0.8333, 0.2499], ["H", 0.0, 0.3333, 0.2499], ["Al", 0.0055, 0.4379, 0.7728], ["Si", 0.1513, 0.6543, 0.7232], ["O", 0.5344, 0.7901, 0.9151], ["N", 0.7712, 0.5206, 0.7233], ["O", 0.5038, 0.5489, 0.6182], ["O", 0.9875, 0.9976, 0.9687], ["O", 0.4765, 0.4934, 0.964], ["O", 0.2644, 0.6, 0.7233], ["O", 0.1913, 0.3486, 0.9648], ["O", 0.3404, 0.0024, 0.6643], ["O", 0.2866, 0.1424, 0.966], ["Si", 0.3244, 0.9246, 0.9447], ["O", 0.2245, 0.2718, 0.7664], ["Si", 0.5601, 0.0179, 0.8305], ["O", 0.0081, 0.0891, 0.7278], ["O", 0.3589, 0.6856, 0.9647], ["Si", 0.1023, 0.106, 0.8372], ["O", 0.7986, 0.153, 0.6139], ["O", 0.9812, 0.2349, 0.6562], ["O", 0.5717, 0.4644, 0.8527], ["O", 0.5695, 0.3611, 0.8034], ["O", 0.8259, 0.6557, 0.9644], ["Al", 0.8663, 0.5835, 0.7574], ["O", 0.7832, 0.7949, 0.7145], ["O", 0.1157, 0.207, 0.8634], ["Si", 0.6431, 0.783, 0.8295], ["O", 0.3183, 0.5298, 0.9216], ["Al", 0.6909, 0.8431, 0.8971], ["Si", 0.8864, 0.1296, 0.7378], ["O", 0.6957, 0.2032, 0.9144], ["Si", 0.4361, 0.6258, 0.6405], ["Si", 0.3329, 1.0, 0.6308], ["Si", 0.0246, 0.8022, 0.8483], ["O", 0.84, 0.6728, 0.6147], ["O", 0.5513, 0.133, 0.7081], ["Si", 0.2551, 0.9682, 0.8084], ["O", 0.2636, 0.3421, 0.708], ["O", 0.8634, 0.6607, 0.8519], ["Al", 0.1966, 0.2046, 0.7323], ["Si", 0.163, 0.8226, 0.9046], ["N", 0.3703, 0.5084, 0.6681], ["N", 0.487, 0.015, 0.9623], ["O", 0.0037, 0.9464, 0.8532], ["O", 0.041, 0.1677, 0.8101], ["O", 0.398, 0.9777, 0.8206], ["O", 0.5244, 0.57, 0.7261], ["Al", 0.883, 0.881, 0.7447], ["O", 0.0376, 0.8704, 0.7509], ["O", 0.3299, 0.6505, 0.6176], ["O", 0.4799, 0.9896, 0.6171], ["O", 0.6829, 0.8517, 0.9669], ["Si", 0.8528, 0.5038, 0.6938], ["O", 0.1709, 0.3298, 0.6153], ["Al", 0.6644, 0.1686, 0.9496], ["O", 0.1918, 0.8593, 0.6172], ["Si", 0.0798, 0.1942, 0.6372], ["Si", 0.6986, 0.1188, 0.8872], ["O", 0.7726, 0.0998, 0.7137], ["O", 0.2706, 0.0877, 0.7237], ["O", 0.5779, 0.6285, 0.8133], ["Si", 0.2268, 0.1284, 0.9326], ["O", 0.5131, 0.7817, 0.6571], ["O", 0.6837, 0.0991, 0.661], ["O", 0.2355, 0.098, 0.8227], ["Si", 0.6951, 0.1608, 0.6931], ["O", 0.3341, 0.3841, 0.8165], ["O", 0.4488, 0.2956, 0.681], ["O", 0.1904, 0.842, 0.9678], ["O", 0.6738, 0.349, 0.6181], ["N", 0.6962, 0.1319, 0.8056], ["N", 0.5961, 0.102, 0.8612], ["O", 0.2366, 0.8299, 0.726], ["O", 0.0018, 0.7239, 0.9155], ["O", 0.6907, 0.3267, 0.9659], ["O", 0.1481, 0.8163, 0.87], ["O", 0.6739, 0.8644, 0.6145], ["Al", 0.6887, 0.2969, 0.7987], ["O", 0.1, 0.8215, 0.817], ["Al", 0.8119, 0.5192, 0.6313], ["O", 0.0093, 0.0454, 0.6177], ["O", 0.5394, 0.8515, 0.8321], ["Al", 0.6079, 0.9431, 0.638], ["Al", 0.8372, 0.6892, 0.9281], ["O", 0.0687, 0.1042, 0.9216], ["Si", 0.7063, 0.5993, 0.8685], ["N", 0.286, 0.7849, 0.9205], ["Al", 0.3726, 0.5427, 0.707], ["Si", 0.1937, 0.3264, 0.7954], ["Si", 0.6943, 0.6319, 0.7272], ["Al", 0.851, 0.2697, 0.6428], ["O", 0.7923, 0.9099, 0.8171], ["O", 0.8183, 0.8445, 0.9212], ["N", 0.803, 0.0425, 0.8916], ["Si", 0.334, 0.42, 0.943], ["O", 0.9383, 0.2783, 0.754], ["O", 0.9478, 0.462, 0.6208], ["O", 0.335, 0.2969, 0.9233], ["O", 0.1345, 0.4382, 0.7947], ["O", 0.8127, 0.5592, 0.6662], ["Si", 0.2058, 0.9399, 0.7439], ["Al", 0.8422, 0.9741, 0.9485], ["Si", 0.3259, 0.3357, 0.6746], ["O", 0.8118, 0.3331, 0.6838], ["O", 0.8442, 0.4437, 0.7837], ["Si", 0.3767, 0.6994, 0.9292], ["O", 0.8115, 0.1364, 0.9638], ["N", 0.2555, 0.997, 0.9201], ["Si", 0.5101, 0.4541, 0.8202], ["O", 0.7108, 0.5805, 0.9016], ["O", 0.0493, 0.5986, 0.7533], ["O", 0.3429, 0.1439, 0.6161], ["O", 0.2838, 0.9873, 0.7746], ["O", 0.1964, 0.1941, 0.6592], ["Al", 0.8263, 0.0648, 0.7986], ["O", 0.0295, 0.5871, 0.6988], ["Al", 0.9938, 0.1019, 0.8894], ["O", 0.7728, 0.6847, 0.7614], ["O", 0.6728, 0.7421, 0.8637], ["O", 0.8225, 0.0002, 0.7631], ["Al", 0.4006, 0.124, 0.6925]]}, "structure_after_r2scan": {"lattice_angstrom": [[9.228, 5.328, 0.0], [-9.228, 5.328, 0.0], [0.0, 0.0, 47.108]], "sites_fractional": [["Si", 0.9908, 0.4908, 0.5841], ["Si", 0.1663, 0.8345, 0.5821], ["Si", 0.001, 0.0077, 0.5825], ["Si", 0.1686, 0.3327, 0.5806], ["Si", 0.3299, 0.6616, 0.5828], ["Si", 0.3356, 0.1649, 0.5813], ["Si", 0.5008, 0.51, 0.5832], ["Si", 0.6694, 0.8386, 0.5807], ["Si", 0.4974, 0.9969, 0.5799], ["Si", 0.6643, 0.335, 0.5828], ["Si", 0.834, 0.6707, 0.5808], ["Si", 0.8278, 0.1641, 0.5798], ["C", 0.1611, 0.6625, 0.5711], ["C", 0.3327, 0.9981, 0.5673], ["C", 0.1697, 0.1669, 0.5681], ["C", 0.3325, 0.5002, 0.568], ["C", 0.4964, 0.8304, 0.5683], ["C", 0.499, 0.338, 0.5702], ["C", 0.6674, 0.6701, 0.5682], ["C", 0.8353, 0.0024, 0.5672], ["C", 0.6614, 0.167, 0.568], ["C", 0.8323, 0.4996, 0.5684], ["C", 0.0019, 0.8391, 0.5693], ["C", 0.9991, 0.3324, 0.5688], ["Si", 0.165, 0.6651, 0.5293], ["Si", 0.3331, 0.9995, 0.5278], ["Si", 0.1673, 0.1663, 0.5283], ["Si", 0.3336, 0.5001, 0.5284], ["Si", 0.4989, 0.8323, 0.5283], ["Si", 0.4999, 0.3348, 0.5291], ["Si", 0.6665, 0.667, 0.5284], ["Si", 0.8342, 0.0002, 0.5279], ["Si", 0.6652, 0.1669, 0.5281], ["Si", 0.8333, 0.4995, 0.5286], ["Si", 0.0006, 0.835, 0.5288], ["Si", 0.9999, 0.3338, 0.5285], ["C", 0.1667, 0.5, 0.515], ["C", 0.3333, 0.8333, 0.515], ["C", 0.1667, 1.0, 0.515], ["C", 0.3333, 0.3333, 0.515], ["C", 0.5, 0.6667, 0.515], ["C", 0.5, 0.1667, 0.515], ["C", 0.6667, 0.5, 0.515], ["C", 0.8333, 0.8333, 0.515], ["C", 0.6667, 1.0, 0.515], ["C", 0.8333, 0.3333, 0.515], ["C", 0.0, 0.6667, 0.515], ["C", 0.0, 0.1667, 0.515], ["Si", 0.1667, 0.5, 0.4748], ["Si", 0.3333, 0.8333, 0.4748], ["Si", 0.1667, 1.0, 0.4748], ["Si", 0.3333, 0.3333, 0.4748], ["Si", 0.5, 0.6667, 0.4748], ["Si", 0.5, 0.1667, 0.4748], ["Si", 0.6667, 0.5, 0.4748], ["Si", 0.8333, 0.8333, 0.4748], ["Si", 0.6667, 1.0, 0.4748], ["Si", 0.8333, 0.3333, 0.4748], ["Si", 0.0, 0.6667, 0.4748], ["Si", 0.0, 0.1667, 0.4748], ["C", 0.1667, 0.6667, 0.4614], ["C", 0.3333, 0.0, 0.4614], ["C", 0.1667, 0.1667, 0.4614], ["C", 0.3333, 0.5, 0.4614], ["C", 0.5, 0.8333, 0.4614], ["C", 0.5, 0.3333, 0.4614], ["C", 0.6667, 0.6667, 0.4614], ["C", 0.8333, 0.0, 0.4614], ["C", 0.6667, 0.1667, 0.4614], ["C", 0.8333, 0.5, 0.4614], ["C", 0.0, 0.8333, 0.4614], ["C", 0.0, 0.3333, 0.4614], ["Si", 0.1667, 0.6667, 0.4214], ["Si", 0.3333, 0.0, 0.4214], ["Si", 0.1667, 0.1667, 0.4214], ["Si", 0.3333, 0.5, 0.4214], ["Si", 0.5, 0.8333, 0.4214], ["Si", 0.5, 0.3333, 0.4214], ["Si", 0.6667, 0.6667, 0.4214], ["Si", 0.8333, 0.0, 0.4214], ["Si", 0.6667, 0.1667, 0.4214], ["Si", 0.8333, 0.5, 0.4214], ["Si", 0.0, 0.8333, 0.4214], ["Si", 0.0, 0.3333, 0.4214], ["C", 1.0, 0.5, 0.4081], ["C", 0.1667, 0.8333, 0.4081], ["C", 0.0, 0.0, 0.4081], ["C", 0.1667, 0.3333, 0.4081], ["C", 0.3333, 0.6667, 0.4081], ["C", 0.3333, 0.1667, 0.4081], ["C", 0.5, 0.5, 0.4081], ["C", 0.6667, 0.8333, 0.4081], ["C", 0.5, 1.0, 0.4081], ["C", 0.6667, 0.3333, 0.4081], ["C", 0.8333, 0.6667, 0.4081], ["C", 0.8333, 0.1667, 0.4081], ["Si", 1.0, 0.5, 0.3679], ["Si", 0.1667, 0.8333, 0.3679], ["Si", 0.0, 0.0, 0.3679], ["Si", 0.1667, 0.3333, 0.3679], ["Si", 0.3333, 0.6667, 0.3679], ["Si", 0.3333, 0.1667, 0.3679], ["Si", 0.5, 0.5, 0.3679], ["Si", 0.6667, 0.8333, 0.3679], ["Si", 0.5, 1.0, 0.3679], ["Si", 0.6667, 0.3333, 0.3679], ["Si", 0.8333, 0.6667, 0.3679], ["Si", 0.8333, 0.1667, 0.3679], ["C", 0.1667, 0.6667, 0.3546], ["C", 0.3333, 0.0, 0.3546], ["C", 0.1667, 0.1667, 0.3546], ["C", 0.3333, 0.5, 0.3546], ["C", 0.5, 0.8333, 0.3546], ["C", 0.5, 0.3333, 0.3546], ["C", 0.6667, 0.6667, 0.3546], ["C", 0.8333, 0.0, 0.3546], ["C", 0.6667, 0.1667, 0.3546], ["C", 0.8333, 0.5, 0.3546], ["C", 0.0, 0.8333, 0.3546], ["C", 0.0, 0.3333, 0.3546], ["H", 0.1667, 0.6667, 0.3318], ["H", 0.3333, 0.0, 0.3318], ["H", 0.1667, 0.1667, 0.3318], ["H", 0.3333, 0.5, 0.3318], ["H", 0.5, 0.8333, 0.3318], ["H", 0.5, 0.3333, 0.3318], ["H", 0.6667, 0.6667, 0.3318], ["H", 0.8333, 0.0, 0.3318], ["H", 0.6667, 0.1667, 0.3318], ["H", 0.8333, 0.5, 0.3318], ["H", 0.0, 0.8333, 0.3318], ["H", 0.0, 0.3333, 0.3318], ["Si", 0.9995, 0.4996, 0.0062], ["Si", 0.1692, 0.8359, 0.0011], ["Si", 0.9993, 0.9991, 0.0018], ["Si", 0.1734, 0.3352, 0.9992], ["Si", 0.3418, 0.67, 0.9989], ["Si", 0.3258, 0.1614, 0.9996], ["Si", 0.4992, 0.499, 0.9989], ["Si", 0.6664, 0.8329, 0.0006], ["Si", 0.4962, 0.9996, 0.9992], ["Si", 0.669, 0.3304, 0.999], ["Si", 0.8336, 0.6674, 0.9982], ["Si", 0.8288, 0.1569, 0.9995], ["C", 0.1694, 0.6654, 0.0125], ["C", 0.3332, 0.001, 0.0143], ["C", 0.1659, 0.1682, 0.014], ["C", 0.335, 0.5017, 0.0132], ["C", 0.5002, 0.8351, 0.0134], ["C", 0.4995, 0.3308, 0.0113], ["C", 0.666, 0.664, 0.0126], ["C", 0.8329, 0.9986, 0.0149], ["C", 0.6667, 0.1639, 0.0131], ["C", 0.8327, 0.5002, 0.0131], ["C", 0.0003, 0.831, 0.0133], ["C", 0.9997, 0.3301, 0.0107], ["Si", 0.1677, 0.6668, 0.0539], ["Si", 0.3336, 0.0009, 0.0536], ["Si", 0.1671, 0.1673, 0.0536], ["Si", 0.3344, 0.5006, 0.0532], ["Si", 0.5002, 0.8337, 0.0532], ["Si", 0.4996, 0.3323, 0.0525], ["Si", 0.6664, 0.6661, 0.0529], ["Si", 0.8325, 0.9997, 0.0539], ["Si", 0.6658, 0.1649, 0.0531], ["Si", 0.8326, 0.5003, 0.0538], ["Si", 0.9997, 0.8329, 0.0533], ["Si", 0.9998, 0.3319, 0.0536], ["C", 0.1667, 0.5, 0.0667], ["C", 0.3333, 0.8333, 0.0667], ["C", 0.1667, 1.0, 0.0667], ["C", 0.3333, 0.3333, 0.0667], ["C", 0.5, 0.6667, 0.0667], ["C", 0.5, 0.1667, 0.0667], ["C", 0.6667, 0.5, 0.0667], ["C", 0.8333, 0.8333, 0.0667], ["C", 0.6667, 1.0, 0.0667], ["C", 0.8333, 0.3333, 0.0667], ["C", 0.0, 0.6667, 0.0667], ["C", 0.0, 0.1667, 0.0667], ["Si", 0.1667, 0.5, 0.1069], ["Si", 0.3333, 0.8333, 0.1069], ["Si", 0.1667, 1.0, 0.1069], ["Si", 0.3333, 0.3333, 0.1069], ["Si", 0.5, 0.6667, 0.1069], ["Si", 0.5, 0.1667, 0.1069], ["Si", 0.6667, 0.5, 0.1069], ["Si", 0.8333, 0.8333, 0.1069], ["Si", 0.6667, 1.0, 0.1069], ["Si", 0.8333, 0.3333, 0.1069], ["Si", 0.0, 0.6667, 0.1069], ["Si", 0.0, 0.1667, 0.1069], ["C", 0.1667, 0.6667, 0.1203], ["C", 0.3333, 0.0, 0.1203], ["C", 0.1667, 0.1667, 0.1203], ["C", 0.3333, 0.5, 0.1203], ["C", 0.5, 0.8333, 0.1203], ["C", 0.5, 0.3333, 0.1203], ["C", 0.6667, 0.6667, 0.1203], ["C", 0.8333, 0.0, 0.1203], ["C", 0.6667, 0.1667, 0.1203], ["C", 0.8333, 0.5, 0.1203], ["C", 0.0, 0.8333, 0.1203], ["C", 0.0, 0.3333, 0.1203], ["Si", 0.1667, 0.6667, 0.1604], ["Si", 0.3333, 0.0, 0.1604], ["Si", 0.1667, 0.1667, 0.1604], ["Si", 0.3333, 0.5, 0.1604], ["Si", 0.5, 0.8333, 0.1604], ["Si", 0.5, 0.3333, 0.1604], ["Si", 0.6667, 0.6667, 0.1604], ["Si", 0.8333, 0.0, 0.1604], ["Si", 0.6667, 0.1667, 0.1604], ["Si", 0.8333, 0.5, 0.1604], ["Si", 0.0, 0.8333, 0.1604], ["Si", 0.0, 0.3333, 0.1604], ["C", 1.0, 0.5, 0.1736], ["C", 0.1667, 0.8333, 0.1736], ["C", 0.0, 0.0, 0.1736], ["C", 0.1667, 0.3333, 0.1736], ["C", 0.3333, 0.6667, 0.1736], ["C", 0.3333, 0.1667, 0.1736], ["C", 0.5, 0.5, 0.1736], ["C", 0.6667, 0.8333, 0.1736], ["C", 0.5, 1.0, 0.1736], ["C", 0.6667, 0.3333, 0.1736], ["C", 0.8333, 0.6667, 0.1736], ["C", 0.8333, 0.1667, 0.1736], ["Si", 1.0, 0.5, 0.2138], ["Si", 0.1667, 0.8333, 0.2138], ["Si", 0.0, 0.0, 0.2138], ["Si", 0.1667, 0.3333, 0.2138], ["Si", 0.3333, 0.6667, 0.2138], ["Si", 0.3333, 0.1667, 0.2138], ["Si", 0.5, 0.5, 0.2138], ["Si", 0.6667, 0.8333, 0.2138], ["Si", 0.5, 1.0, 0.2138], ["Si", 0.6667, 0.3333, 0.2138], ["Si", 0.8333, 0.6667, 0.2138], ["Si", 0.8333, 0.1667, 0.2138], ["C", 0.1667, 0.6667, 0.2272], ["C", 0.3333, 0.0, 0.2272], ["C", 0.1667, 0.1667, 0.2272], ["C", 0.3333, 0.5, 0.2272], ["C", 0.5, 0.8333, 0.2272], ["C", 0.5, 0.3333, 0.2272], ["C", 0.6667, 0.6667, 0.2272], ["C", 0.8333, 0.0, 0.2272], ["C", 0.6667, 0.1667, 0.2272], ["C", 0.8333, 0.5, 0.2272], ["C", 0.0, 0.8333, 0.2272], ["C", 0.0, 0.3333, 0.2272], ["H", 0.1667, 0.6667, 0.2499], ["H", 0.3333, 0.0, 0.2499], ["H", 0.1667, 0.1667, 0.2499], ["H", 0.3333, 0.5, 0.2499], ["H", 0.5, 0.8333, 0.2499], ["H", 0.5, 0.3333, 0.2499], ["H", 0.6667, 0.6667, 0.2499], ["H", 0.8333, 0.0, 0.2499], ["H", 0.6667, 0.1667, 0.2499], ["H", 0.8333, 0.5, 0.2499], ["H", 0.0, 0.8333, 0.2499], ["H", 0.0, 0.3333, 0.2499], ["Al", 0.0199, 0.4242, 0.7722], ["Si", 0.1608, 0.641, 0.7229], ["O", 0.5391, 0.7861, 0.9132], ["N", 0.7812, 0.5045, 0.7227], ["O", 0.5031, 0.5433, 0.6175], ["O", 0.9875, 0.9973, 0.9681], ["O", 0.4803, 0.4935, 0.9641], ["O", 0.2766, 0.5898, 0.7234], ["O", 0.1943, 0.3476, 0.9645], ["O", 0.3436, 0.9932, 0.6638], ["O", 0.2899, 0.1403, 0.9657], ["Si", 0.3295, 0.9236, 0.9449], ["O", 0.2373, 0.2554, 0.7658], ["Si", 0.576, 0.008, 0.8297], ["O", 0.0215, 0.0814, 0.725], ["O", 0.364, 0.6859, 0.9646], ["Si", 0.1095, 0.0854, 0.8358], ["O", 0.806, 0.156, 0.6134], ["O", 0.9861, 0.2288, 0.6563], ["O", 0.5858, 0.4552, 0.8533], ["O", 0.5869, 0.3517, 0.8039], ["O", 0.8321, 0.6568, 0.9644], ["Al", 0.8719, 0.5608, 0.7572], ["O", 0.8011, 0.7821, 0.7137], ["O", 0.1203, 0.1867, 0.8619], ["Si", 0.6573, 0.7713, 0.8293], ["O", 0.3237, 0.5292, 0.9217], ["Al", 0.6984, 0.8382, 0.896], ["Si", 0.9011, 0.1198, 0.7359], ["O", 0.6948, 0.1895, 0.9139], ["Si", 0.4336, 0.616, 0.6399], ["Si", 0.3342, 0.9949, 0.6303], ["Si", 0.0371, 0.7861, 0.8471], ["O", 0.8403, 0.6689, 0.6147], ["O", 0.5608, 0.1247, 0.7073], ["Si", 0.2687, 0.9507, 0.8078], ["O", 0.277, 0.3328, 0.7077], ["O", 0.8769, 0.6428, 0.8516], ["Al", 0.2081, 0.1923, 0.7314], ["Si", 0.1748, 0.825, 0.9041], ["N", 0.373, 0.4975, 0.6675], ["N", 0.491, 0.0139, 0.9624], ["O", 0.0084, 0.9243, 0.85], ["O", 0.0523, 0.1504, 0.8087], ["O", 0.4104, 0.9589, 0.8205], ["O", 0.5394, 0.5614, 0.7246], ["Al", 0.8958, 0.8678, 0.7441], ["O", 0.0572, 0.8768, 0.7518], ["O", 0.3292, 0.6446, 0.6173], ["O", 0.4802, 0.9839, 0.6168], ["O", 0.6777, 0.8443, 0.9668], ["Si", 0.864, 0.4923, 0.693], ["O", 0.1719, 0.3245, 0.6151], ["Al", 0.6666, 0.1662, 0.9495], ["O", 0.1922, 0.856, 0.6168], ["Si", 0.083, 0.1877, 0.6368], ["Si", 0.7043, 0.1144, 0.8859], ["O", 0.7826, 0.0915, 0.7128], ["O", 0.2863, 0.0788, 0.7232], ["O", 0.587, 0.6152, 0.8136], ["Si", 0.2373, 0.1299, 0.932], ["O", 0.51, 0.7703, 0.657], ["O", 0.6859, 0.0857, 0.6604], ["O", 0.2449, 0.0788, 0.8217], ["Si", 0.7032, 0.1495, 0.692], ["O", 0.3471, 0.3672, 0.8161], ["O", 0.4557, 0.2857, 0.6792], ["O", 0.1938, 0.8411, 0.9674], ["O", 0.6747, 0.349, 0.6176], ["N", 0.7076, 0.1145, 0.8039], ["N", 0.616, 0.1112, 0.8584], ["O", 0.2414, 0.8164, 0.7252], ["O", 0.012, 0.7326, 0.9147], ["O", 0.693, 0.3248, 0.9654], ["O", 0.1619, 0.8097, 0.8695], ["O", 0.6742, 0.8616, 0.6142], ["Al", 0.7023, 0.2824, 0.7997], ["O", 0.1149, 0.8011, 0.8162], ["Al", 0.8149, 0.5159, 0.6309], ["O", 0.0111, 0.0404, 0.6172], ["O", 0.5591, 0.8448, 0.8344], ["Al", 0.603, 0.9314, 0.6381], ["Al", 0.8475, 0.6919, 0.9282], ["O", 0.0814, 0.105, 0.9203], ["Si", 0.7222, 0.5904, 0.8686], ["N", 0.2937, 0.7848, 0.9206], ["Al", 0.384, 0.5327, 0.7064], ["Si", 0.2068, 0.3102, 0.7948], ["Si", 0.7086, 0.6192, 0.7262], ["Al", 0.8621, 0.2703, 0.6422], ["O", 0.8012, 0.8919, 0.8143], ["O", 0.8224, 0.8444, 0.9214], ["N", 0.8088, 0.0375, 0.8892], ["Si", 0.3383, 0.4194, 0.9433], ["O", 0.9553, 0.2682, 0.7525], ["O", 0.9505, 0.4589, 0.6203], ["O", 0.345, 0.2995, 0.9235], ["O", 0.1481, 0.4226, 0.794], ["O", 0.8264, 0.5539, 0.6661], ["Si", 0.221, 0.9318, 0.7437], ["Al", 0.8362, 0.9665, 0.9496], ["Si", 0.3318, 0.3258, 0.6737], ["O", 0.8185, 0.3221, 0.6819], ["O", 0.8563, 0.4256, 0.7835], ["Si", 0.3847, 0.6993, 0.9292], ["O", 0.8116, 0.1317, 0.9636], ["N", 0.2674, 0.9991, 0.9195], ["Si", 0.523, 0.4411, 0.8207], ["O", 0.7254, 0.5766, 0.9019], ["O", 0.0577, 0.5839, 0.7528], ["O", 0.3462, 0.1399, 0.6158], ["O", 0.3025, 0.9717, 0.7741], ["O", 0.1999, 0.1858, 0.6586], ["Al", 0.8377, 0.0491, 0.7967], ["O", 0.0403, 0.5709, 0.6983], ["Al", 0.0008, 0.1015, 0.8893], ["O", 0.7892, 0.672, 0.7604], ["O", 0.6921, 0.735, 0.8633], ["O", 0.837, 0.9893, 0.7611], ["Al", 0.4111, 0.1167, 0.6915]]}, "definitions": "The barrier for holes is the channel's valence edge less the insulator's, and that for electrons is the insulator's conduction edge less the channel's. By our own rule, the glass's valence edge passes over one filled level for every 20 anions, which in oxides usually puts it 0.2 to 0.7 eV under the highest, and with nitrogen can put it further. Its conduction edge passes over up to as many empty levels that are spread over fewer than ten atoms.", "run_times": ["r²SCAN and HSE06 on the channel's crystal (8 atoms): 8 s on 16 vCPUs (Intel Xeon).", "melt, quench and vibrations of the glass with PET-MAD, 6 runs (122 atoms): 3,260 to 3,949 s each on 4 vCPUs (AMD EPYC).", "r²SCAN relaxation of the glass in the DFT code, 6 runs (122 atoms): 110 to 464 s each on 16 vCPUs (AMD EPYC, Intel Xeon).", "levels of the glass in the DFT code, once with HSE06 and twice with dielectric-dependent PBE0, 6 runs (122 atoms): 209 to 330 s each on 16 vCPUs (AMD EPYC, Intel Xeon).", "melt and quench of the insulator on the channel with PET-MAD, 10 runs (288 atoms): 616 to 1,134 s each on 16 vCPUs (Intel Xeon).", "r²SCAN relaxation of the stack in the DFT code, 10 runs (384 atoms): 142 to 555 s each on 16 vCPUs (AMD EPYC, Intel Xeon)."]}